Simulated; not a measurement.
{"formula": "K3CeDy3S8", "space_group": "R-3m", "property": "refractive index and optical absorption", "method": {"name": "r²SCAN+rVV10 by independent particles, moved to HSE06's gap, without excitons, local fields, phonons or spin–orbit coupling", "program": "our DFT code", "known_error": "We have no test with 4f electrons held in the core, and in our tests on 54 other crystals with direct gaps over 1.2 eV, it missed the refractive index measured below the gap by 3% on average."}, "notes": ["The 4f electrons of Dy are held in the core, so every transition from or to them is missing, and the real crystal can absorb light below these onsets. r²SCAN+rVV10 misplaces the f levels of Ce, so the transitions from or to them are unreliable.", "The onsets share the error of HSE06's gap. In our three tests on gaps that end in an empty f level, HSE06 without spin–orbit coupling lay 0 to 1.1 eV above the measured optical gap.", "The remaining notes are on the crystal's structure and ground state.", "Dy is calculated as trivalent, with its 4f electrons held in the core, so their moment and levels are left out. Its PAW file is pslibrary's, regenerated with an added f projector that was set by agreement with VASP.", "r²SCAN leaves the 4f electron of trivalent Ce at the Fermi level, which can make an insulator a metal. A partly filled 4f shell has several states in r²SCAN, and a calculation can end in one that is up to 0.1 eV per atom above the lowest.", "The gap in r²SCAN+rVV10 is typically 20 to 30% too narrow, by our tests."], "caution": "The crystal's structure or ground state is in some doubt; see the notes after the results.", "structure": {"cell": {"a": 8.018, "c": 22.004}, "sites": [["K", "9d", 0.5, 0, 0.5], ["Ce", "3a", 0, 0, 0], ["Dy", "9e", 0.5, 0, 0], ["S", "6c", 0, 0, 0.2658], ["S", "18h", 0.1659, 0.8341, 0.0666]], "relaxed_in": "r²SCAN+rVV10", "starting_structure": "a calculated one from the Alexandria database"}, "values": {"refractive_index_at_long_wavelengths": 2.16, "electronic_permittivity": 4.66, "refractive_index_at_589_nm": 2.29, "refractive_index_at_589_nm_by_polarisation": {"across c": 2.37, "along c": 2.12}, "birefringence_at_long_wavelengths": 0.176, "birefringence_at_589_nm": 0.246, "abbe_number": null, "onset_of_direct_absorption_at_1_per_μm_eV": 2.87, "onset_above_band_gap_eV": 0.33, "onset_of_direct_absorption_at_10_per_μm_eV": 3.17, "direct_absorption_at_589_nm_per_μm": 0, "efficiency_of_an_ideal_solar_cell_0.5_μm_thick_by_direct_absorption_percent": 6.6}, "ground_state": {"method": "r²SCAN+rVV10", "program": "our DFT code", "energy_above_hull_meV_per_atom": 31, "magnetic_order_without_the_4f_moments_of_Dy": "none"}, "notes_on_the_results": {"notes": ["Every transition is moved up by 1.14 eV, which makes the least direct gap 2.60 eV, as in HSE06. The band gap in HSE06 is 2.54 eV, and without phonons nothing is absorbed between the two.", "The transition across r²SCAN+rVV10's least direct gap, at Γ, is forbidden or nearly so: its Kane energy 2|p|²/m is under 0.01 eV. The first transition at that point whose mean Kane energy is 1 eV or more lies 1.83 eV higher.", "Some polarisation reaches 1 per μm at 2.86 eV, and at 2.95 eV all of them do, a spread of 0.09 eV. By axis, it is first reached at 2.86 eV across c and 2.95 eV along c.", "Up to 10 eV, the mean ε₂, smoothed by 0.1 eV, has peaks of 2.5 at 3.4 eV, 5.9 at 5.3 eV and 7.6 at 8.1 eV.", "The mean index rises by 0.1376 from 656 to 486 nm, for an Abbe number of 9.4, which doesn't count, since the crystal absorbs at or near those wavelengths.", "Sunlight (AM1.5G) offers 5.7 mA/cm² above the band gap of 2.54 eV, of which a film 500 nm thick on a mirror, with no reflection at its front, absorbs 3.2 by direct transitions. With only the radiative loss of a perfect absorber with that gap, a film's efficiency would be 6.6%.", "The remaining notes are on the crystal's structure and ground state.", "Its Ce comes out tetravalent, with no moment, which is doubtful in a compound without N, O, F or Cl: in our tests Ce was trivalent in all 30 such compounds that had a gap and a measured structure, though most of their formulas ask for that. So the real crystal, if it exists, may have moments on Ce, and then a narrower gap or none, whatever the method's usual error."]}, "run_times": {"this_property": ["Our DFT code, HSE06 single point with band energies (15 atoms, 50 k-points, bands at 2 k-points): 4.6 min on 16 vCPUs (Intel Xeon).", "Our DFT code, r²SCAN+rVV10 single point with independent-particle optics (15 atoms, 50 k-points, 161 bands, k·p interpolation between the k-points): 3.2 min on 4 vCPUs (Intel Xeon).", "Our DFT code, r²SCAN+rVV10 single point with independent-particle optics (15 atoms, 50 k-points, 1 k-point for the optics, 51 empty bands): 60 s on 4 vCPUs (Intel Xeon).", "Together these used 90 vCPU-minutes."]}}